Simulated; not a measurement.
{"formula": "AgPdF4", "space_group": "P2_1/c", "property": "altermagnetism and spin splitting", "method": {"name": "r²SCAN", "program": "dft", "known_error": "Its classing of a given order agreed with a second analysis for all 137 antiferromagnets in our tests, so it is as sure as the calculated order and structure."}, "notes": ["In the calculated order, spins are opposed in all of the Pd–Pd pairs at 3.82 Å and in none at 5.32 Å. The real crystal's pattern can be another.", "The remaining notes are on the crystal's structure and ground state.", "r²SCAN can choose the wrong magnetic order, or give one to a crystal that really has none."], "caution": "The crystal's structure or ground state is in some doubt; see the notes after the results.", "values": {"is_altermagnet": false, "largest_spin_moment_within_a_sphere_μB": 0.59, "best_other_order_less_best_altermagnet_meV_per_magnetic_atom": -1.1}, "structure": {"cell": {"a": 5.603, "b": 5.317, "c": 5.481, "beta": 97.32}, "sites": [["Ag", "2a", 0, 0, 0], ["Pd", "2d", 0.5, 0, 0.5], ["F", "4e", 0.1868, 0.1507, 0.3917], ["F", "4e", 0.3689, 0.8068, 0.8085]], "relaxed_in": "r²SCAN", "starting_structure": "a calculated one from the Alexandria database"}, "ground_state": {"method": "r²SCAN", "program": "dft", "energy_above_hull_meV_per_atom": 11, "magnetic_order": "antiferromagnetic"}, "notes_on_the_results": {"notes": ["It isn't an altermagnet, since a translation takes one spin's atoms to the other's, which makes the two spins' bands the same at every k-point. Of the orders that were searched, the best altermagnet lies 1.1 meV per Pd higher. That compares the best order of each sort on the structure and k-points of the search's rougher runs, and so leaves out what each gains by relaxing.", "The remaining notes are on the crystal's structure and ground state.", "The crystal's relaxation moved far from the starting structure.", "Started from a learned potential's guess instead, DFT relaxes the crystal into another form, with space group P2_1/c and 13.39 Å³ per atom, which is 6 meV per atom lower, and which the energy above the hull doesn't count.", "Without a U, the gap in r²SCAN of a compound with moments on an open d shell can be several times too narrow."]}}